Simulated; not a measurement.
{"formula": "Cs2AuI4", "space_group": "P4/mmm", "property": "effective masses", "method": {"name": "r²SCAN+rVV10 without spin–orbit coupling or phonons, as the bare bands' conductivity masses, averaged over each edge's carriers at 300 K", "program": "The DFT code and BoltzTraP2 26.3.1", "known_error": "We have no test on magnets, whose masses depend strongly on the functional."}, "notes": ["A carrier's mass is the harmonic mean over directions.", "The distance to the next band is the least at one k-point, among the states within 0.1 eV of the edge.", "The moments are held in their order, which a real crystal may have lost at 300 K. Another order, even of nearly the same energy, can halve or double a heavy mass.", "The remaining notes are on the crystal's structure and ground state.", "r²SCAN+rVV10 can choose the wrong magnetic order, or give one to a crystal that really has none."], "caution": "Some of these results are doubtful; see the notes after them.", "values": {"electron_mass_mₑ": 1.1, "electron_masses_by_direction_mₑ": {"in the ab plane": 0.76, "along c": 19}, "electron_density_of_states_mass_mₑ": 3.1, "effective_density_of_conduction_states_at_300_K_per_cm3": 1.4e+20, "distance_to_the_next_conduction_band_of_its_spin_eV": 1.67, "hole_mass_mₑ": 1.5, "hole_masses_by_direction_mₑ": {"in the ab plane": 1.0, "along c": 20}, "hole_density_of_states_mass_mₑ": 2.7, "effective_density_of_valence_states_at_300_K_per_cm3": 1.1e+20, "distance_to_the_next_valence_band_of_its_spin_eV": 1.18}, "structure": {"cell": {"a": 8.254, "c": 5.054}, "sites": [["Cs", "2e", 0, 0.5, 0.5], ["Au", "1a", 0, 0, 0], ["I", "4j", 0.2372, 0.2372, 0]], "relaxed_in": "r²SCAN+rVV10", "starting_structure": "a calculated one from the Alexandria database"}, "ground_state": {"method": "r²SCAN+rVV10", "program": "dft", "energy_above_hull_meV_per_atom": 85, "magnetic_order": "antiferromagnetic"}, "notes_on_the_results": {"notes": ["The gap of these bands, 0.31 eV, is well under HSE06's, 0.90, so their edges may be other states than the real ones, or have other shapes.", "The magnetic cell is twice as large as the crystal's primitive cell. That folds the bands, so the next band can be the same one, brought from another wavevector.", "The remaining notes are on the crystal's structure and ground state.", "In r²SCAN+rVV10, a gap as narrow as this crystal's is often half the real one, or less."]}, "run_times": {"this_property": ["r²SCAN+rVV10 single point with band energies, 6 runs (14 atoms, 72 k-points, spin-polarised): from 27 s (bands at 15 k-points) to 2.4 min (bands at 320 k-points) on 16 vCPUs (Intel Xeon), summing to 8.8 min.", "BoltzTraP2, band interpolation and Boltzmann transport (14 atoms, 4 bands, 573 irreducible k-points): 6 s on 4 vCPUs (AMD EPYC).", "Together these used 2.4 vCPU-hours."]}}